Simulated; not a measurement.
{"formula": "Ba8IrPdPt2", "space_group": "Cmmm", "property": "Bader charges", "method": {"name": "r²SCAN, with Bader's analysis of the density", "program": "our DFT code", "known_error": "In our tests on over 100 crystals, our DFT code's and VASP's mean charges of an element differed by 0.01 e in the median, and by about 0.3 e at most, in perchlorates, where our DFT code's match a calculation with all the electrons."}, "notes": ["A Bader charge is not an oxidation state: in a salt it's usually smaller, and in an alloy it also counts how the atoms share the space.", "Our own script averages the atoms' charges, and gives any maximum of the density on a bond between two like atoms of a non-metal or metalloid to those atoms.", "Electrons between the atoms, as in an electride, count as an atom's unless the density has a maximum there.", "The values leave out spin–orbit coupling."], "values": {"mean_charges_e": {"Ba": 0.93, "Ir": -2.08, "Pd": -1.68, "Pt": -1.83}, "mean_basin_volumes_Å3": {"Ba": 40.9, "Ir": 47.6, "Pd": 47.7, "Pt": 47.6}}, "structure": {"cell": {"a": 10.567, "b": 10.579, "c": 9.262}, "sites": [["Ba", "4g", 0.2933, 0, 0], ["Ba", "4h", 0.3035, 0, 0.5], ["Ba", "8n", 0, 0.1984, 0.2407], ["Ir", "2a", 0, 0, 0], ["Pd", "2d", 0, 0, 0.5], ["Pt", "4l", 0, 0.5, 0.2486]], "relaxed_in": "r²SCAN", "starting_structure": "a calculated one from the Alexandria database"}, "ground_state": {"method": "r²SCAN", "program": "our DFT code", "energy_above_hull_meV_per_atom": 18, "magnetic_order": "none"}, "notes_on_the_results": {"notes": ["The remaining notes are on the crystal's structure and ground state.", "The crystal's relaxation began in space group P2/m with 12 atoms in the primitive cell, and ended within 0.03 Å of the higher symmetry of space group Cmmm."]}, "run_times": {"this_property": ["Our DFT code, r²SCAN single point with Bader charges (12 atoms, 200 k-points): 31 s on 16 vCPUs (AMD EPYC)."]}}